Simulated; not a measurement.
{"formula": "CaIn2As2", "space_group": "P6_3/mmc", "property": "Bader charges", "method": {"name": "r²SCAN+rVV10, with Bader's analysis of the density", "program": "our DFT code", "known_error": "In our tests on over 100 crystals, our DFT code's and VASP's mean charges of an element differed by 0.01 e in the median, and by about 0.3 e at most, in perchlorates, where our DFT code's match a calculation with all the electrons."}, "notes": ["A Bader charge is not an oxidation state: in a salt it's usually smaller, and in an alloy it also counts how the atoms share the space.", "Our own script averages the atoms' charges, and gives any maximum of the density on a bond between two like atoms of a non-metal or metalloid to those atoms."], "caution": "The crystal's structure or ground state is in some doubt; see the notes after the results.", "values": {"mean_charges_e": {"Ca": 1.44, "In": 0.59, "As": -1.31}, "mean_basin_volumes_Å3": {"Ca": 14.2, "In": 26.0, "As": 33.0}}, "structure": {"cell": {"a": 4.154, "c": 17.7}, "sites": [["Ca", "2a", 0, 0, 0], ["In", "4f", "1/3", "2/3", 0.1714], ["As", "4f", "1/3", "2/3", 0.6024]], "relaxed_in": "r²SCAN+rVV10", "starting_structure": "a calculated one, made by putting other elements into a structure from the Materials Project or the Crystallography Open Database and relaxing it with the learned potential PET-OMat"}, "ground_state": {"method": "r²SCAN+rVV10", "program": "our DFT code", "energy_above_hull_meV_per_atom": 0, "magnetic_order": "none"}, "notes_on_the_results": {"notes": ["The remaining notes are on the crystal's structure and ground state.", "In r²SCAN+rVV10, a gap as narrow as this crystal's is often half the real one, or less."]}, "run_times": {"this_property": ["Our DFT code, r²SCAN+rVV10 single point with Bader charges (10 atoms, 243 k-points): 19 s on 4 vCPUs (AMD EPYC)."]}}